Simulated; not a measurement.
{"formula": "Ca2AgGaF8", "space_group": "Cmmm", "property": "electronic permittivity and Born charges", "method": {"name": "HSE06 perturbation theory, with the ions held, on the structure from r²SCAN", "program": "dft", "known_error": "In our tests of HSE06 on 19 crystals without moments, the electronic permittivity was typically 2% from the measured one, and at worst 35% too low."}, "notes": ["The indices and the reflectance, at normal incidence, hold well below the gap and above the vibrations, and the polarisability is by Clausius and Mossotti's relation. A single permittivity is a mean over directions, and the single index and the reflectance follow from the mean electronic permittivity. The principal indices are listed lowest first, and the birefringence is their spread.", "Tensors have x along a and y in the plane of a and b, and a Born tensor is that of the atom at its site's listed position, with a row for each direction of the field. An element's sites are numbered in the structure's order.", "The structure's stability wasn't tested in HSE06.", "The remaining notes are on the crystal's structure and ground state.", "r²SCAN puts Cu's and Ag's filled d levels too high, so such a compound's gap is typically 1 to 2 eV too narrow, and can close."], "structure": {"cell": {"a": 6.958, "b": 7.041, "c": 7.173}, "sites": [["Ag", "2a", 0, 0, 0], ["Ca", "4l", 0, 0.5, 0.2543], ["Ga", "2d", 0, 0, 0.5], ["F", "4g", 0.3158, 0, 0], ["F", "4h", 0.2787, 0, 0.5], ["F", "8n", 0, 0.1866, 0.3117]], "relaxed_in": "r²SCAN", "starting_structure": "a calculated one from the Alexandria database"}, "values": {"electronic_permittivity": 2.13, "refractive_index": 1.46, "principal_refractive_indices": [1.446, 1.452, 1.477], "birefringence": 0.031, "reflectance_below_the_gap": 0.035, "electronic_polarisability_Å3_per_formula_unit": 11.5, "electronic_permittivity_tensor": [[2.11, 0, 0], [0, 2.09, 0], [0, 0, 2.18]], "born_charges_e": [{"site": "Ag", "mean": 1.24, "tensor": [[1.49, 0, 0], [0, 0.8, 0], [0, 0, 1.42]]}, {"site": "Ca", "mean": 2.4, "tensor": [[2.24, 0, 0], [0, 2.44, 0], [0, 0, 2.51]]}, {"site": "Ga", "mean": 3.07, "tensor": [[3.09, 0, 0], [0, 2.93, 0], [0, 0, 3.18]]}, {"site": "F1", "mean": -1.16, "tensor": [[-1.47, 0, 0], [0, -0.75, 0], [0, 0, -1.26]]}, {"site": "F2", "mean": -1.13, "tensor": [[-1.6, 0, 0], [0, -0.73, 0], [0, 0, -1.06]]}, {"site": "F3", "mean": -1.13, "tensor": [[-0.73, 0, 0], [0, -1.41, 0.21], [0, 0.23, -1.24]]}]}, "ground_state": {"method": "r²SCAN", "program": "dft", "energy_above_hull_meV_per_atom": 51, "magnetic_order": "none"}, "run_times": {"this_property": ["HSE06 single point (12 atoms, 16 k-points): 5 s on 16 vCPUs (AMD EPYC).", "HSE06 DFPT permittivity and Born charges with their ground state (12 atoms, 16 k-points, further k-points of its own for the field's response): 43 s on 16 vCPUs (Intel Xeon).", "Together these used 13 vCPU-minutes."]}}